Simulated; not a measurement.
{"formula": "Ca(HSeO4)2·H2O", "space_group": "P2_1/c", "property": "effective masses", "method": {"name": "r²SCAN+rVV10 without spin–orbit coupling or phonons, as the bare bands' conductivity masses, averaged over each edge's carriers at 300 K", "program": "The DFT code and BoltzTraP2 26.3.1", "known_error": "We have no test on bands as narrow as its holes', whose masses depend strongly on the functional, and whose real carriers often hop as small polarons, while in our tests the electrons' masses of 12 semiconductors were 8% off HSE06's."}, "notes": ["A carrier's mass is the harmonic mean over directions.", "The distance to the next band is the least at one k-point, among the states within 0.1 eV of the edge.", "Values are capped at 50 mₑ. A heavier mass is only rough, and the interpolation's noise can make it far too light.", "The remaining notes are on the crystal's structure and ground state.", "The gap in r²SCAN+rVV10 is typically 20 to 30% too narrow, by our tests."], "structure": {"cell": {"a": 5.743, "b": 14.903, "c": 8.072, "beta": 92}, "sites": [["Ca", "4e", 0.2221, 0.1038, 0.0766], ["H", "4e", 0.1471, 0.2003, 0.5001], ["H", "4e", 0.1627, 0.205, 0.6919], ["H", "4e", 0.2586, 0.5086, -0.0361], ["H", "4e", 0.4861, 0.7043, 0.9083], ["Se", "4e", 0.239, 0.5765, 0.2193], ["Se", "4e", 0.2787, 0.6324, 0.7089], ["O", "4e", 0.0041, 0.6358, 0.1824], ["O", "4e", 0.0235, 0.665, 0.6385], ["O", "4e", 0.2041, 0.5259, 0.3972], ["O", "4e", 0.2348, 0.2281, 0.5925], ["O", "4e", 0.2462, 0.0119, 0.5818], ["O", "4e", 0.2743, 0.5258, 0.7596], ["O", "4e", 0.3146, 0.6888, 0.8928], ["O", "4e", 0.4783, 0.6338, 0.2164], ["O", "4e", 0.4962, 0.6589, 0.5971]], "relaxed_in": "r²SCAN+rVV10", "starting_structure": "a measured one from the Crystallography Open Database"}, "values": {"electron_mass_mₑ": 0.63, "electron_masses_by_direction_mₑ": {"at 6° from a": 0.57, "at 6° from the normal to the ab plane": 0.64, "along b": 0.71}, "electron_density_of_states_mass_mₑ": 0.62, "effective_density_of_conduction_states_at_300_K_per_cm3": 1.2e+19, "conduction_bottom_at": "Γ", "distance_to_the_next_conduction_band_eV": 0.31, "hole_mass_mₑ": 4.4, "hole_masses_by_direction_mₑ": {"normal to the bc plane": 2.7, "along b": 3.3, "along c": "over 50"}, "hole_density_of_states_mass_mₑ": 6.0, "effective_density_of_valence_states_at_300_K_per_cm3": 3.7e+20, "valence_top_at": "Γ", "distance_to_the_next_valence_band_eV": 0.0}, "ground_state": {"method": "r²SCAN+rVV10", "program": "dft", "energy_above_hull_meV_per_atom": 1, "magnetic_order": "none"}, "notes_on_the_results": {"notes": ["Holes, whose edge lies at Γ: 2.71 mₑ normal to the bc plane, 3.33 along b and 78 along c, with a harmonic mean of 4.40. Their density-of-states mass, with all bands and valleys, is 6.01 mₑ. At the edge's own wavevector, the next band lies 0.04 eV lower. Among the states within 0.1 eV of the edge, that vertical distance falls to zero."]}, "run_times": {"this_property": ["r²SCAN+rVV10 single point with band energies, 7 runs (64 atoms, 18 k-points): from 16 s (bands at 1 k-point) to 3.4 min (bands at 320 k-points) on 16 vCPUs (AMD EPYC), summing to 11 min.", "BoltzTraP2, band interpolation and Boltzmann transport (64 atoms, 14 bands, 522 irreducible k-points): 14 s on 4 vCPUs (AMD EPYC).", "Together these used 2.9 vCPU-hours."]}}